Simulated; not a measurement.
{"formula": "RbTl2Sn2I7", "space_group": "Imm2", "property": "electric field gradients and quadrupole couplings", "method": {"name": "r²SCAN+rVV10", "program": "dft", "known_error": "In our tests on 74 crystals, 83 quadrupole couplings of various elements lay typically 10% from the measured ones, and within 25% four times in five, though small ones can be far off."}, "notes": ["The gradients are for atoms at rest. Vzz is the tensor's principal value of largest size. A coupling is the size of eQVzz/h, for the isotope's tabulated quadrupole moment Q (Stone, IAEA, INDC(NDS)-0833, 2021). A site's number counts its element's sites in the structure's order.", "Spin–orbit coupling is left out, which can move the gradients at and beside Tl, Sn and I. In our tests it moved some heavy elements' by next to nothing, and Bi's in Bi₂Se₃ by over half.", "We haven't compared a gradient at Tl with measurement, so the known error doesn't cover it.", "The remaining notes are on the crystal's structure and ground state.", "Without spin–orbit coupling, the gap in r²SCAN+rVV10 of a halide of Tl or Pb is typically about 10% too narrow.", "With spin–orbit coupling a gap in r²SCAN+rVV10 is usually too narrow, so it needn't be nearer the real one than the gap without."], "caution": "Some of these results are doubtful; see the notes after them.", "values": {"sites": {"Rb": {"Vzz_1e21_V_per_m2": -1.54, "asymmetry": 0.44, "isotope": "87Rb", "quadrupole_coupling_size_MHz": 4.96, "highest_NQR_line_MHz": 2.56}, "Tl": {"Vzz_1e21_V_per_m2": 4.85, "asymmetry": 0.8}, "Sn": {"Vzz_1e21_V_per_m2": -5.91, "asymmetry": 0.69}, "I1": {"Vzz_1e21_V_per_m2": 39.3, "asymmetry": 0.02, "Vzz_axis": "along b", "isotope": "127I", "quadrupole_coupling_size_MHz": 654, "highest_NQR_line_MHz": 196}, "I2": {"Vzz_1e21_V_per_m2": 37.8, "asymmetry": 0.13, "Vzz_axis": "along a (towards a neighbouring Sn)", "isotope": "127I", "quadrupole_coupling_size_MHz": 630, "highest_NQR_line_MHz": 188}, "I3": {"Vzz_1e21_V_per_m2": 7.68, "asymmetry": 0.08, "Vzz_axis": "towards a neighbouring Sn", "isotope": "127I", "quadrupole_coupling_size_MHz": 128, "highest_NQR_line_MHz": 38.3}, "I4": {"Vzz_1e21_V_per_m2": 39.7, "asymmetry": 0.06, "Vzz_axis": "towards a neighbouring Sn", "isotope": "127I", "quadrupole_coupling_size_MHz": 660, "highest_NQR_line_MHz": 198}}}, "structure": {"cell": {"a": 6.15, "b": 26.007, "c": 6.781}, "sites": [["Rb", "2a", 0, 0, 0], ["Tl", "4d", 0, 0.2902, 0.541], ["Sn", "4d", 0, 0.3845, 0.9317], ["I", "2b", 0, 0.5, 0.826], ["I", "4d", 0, 0.1202, 0.3628], ["I", "4d", 0, 0.2651, 1.056], ["I", "4d", 0, 0.4135, 0.3434]], "relaxed_in": "r²SCAN+rVV10", "starting_structure": "a calculated one from the Alexandria database"}, "ground_state": {"method": "r²SCAN+rVV10", "program": "dft", "energy_above_hull_meV_per_atom": 73, "magnetic_order": "none"}, "notes_on_the_results": {"notes": ["By Löwdin's projections, I1's p orbital along the axis of Vzz holds 1.56 electrons, and the two across it 1.91 each on average; I2's p orbital along the axis of Vzz holds 1.56 electrons, and the two across it 1.90 each on average; I4's p orbital along the axis of Vzz holds 1.55 electrons, and the two across it 1.88 each on average. These counts move charge from anions to cations, so they compare only between sites with like neighbours, and to about 0.03 electron. In our tests such counts followed large changes of a gradient, but not always those of about 10%.", "Where the asymmetry is near 1, Vzz's sign and axis say little.", "The remaining notes are on the crystal's structure and ground state.", "The crystal's relaxation moved far from the starting structure."]}, "run_times": {"this_property": ["r²SCAN+rVV10 single point with electric field gradients (12 atoms, 72 k-points): 35 s on 4 vCPUs (AMD EPYC).", "r²SCAN+rVV10 single point (12 atoms, 72 k-points): 44 s on 4 vCPUs (AMD EPYC).", "Together these used 5.3 vCPU-minutes."]}}